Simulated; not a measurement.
{"formula": "YbYGe2O7", "space_group": "C2", "property": "band gap", "method": {"name": "HSE06, without phonons or spin–orbit coupling", "program": "dft", "known_error": "We have no test on such magnets, and in our tests on 44 magnetic insulators of 3d metals HSE06 missed the measured gap by 0.7 eV on average."}, "notes": ["The least direct gap is taken within one spin.", "Spin–orbit coupling, which is left out, splits a partly filled f shell, and may change this gap markedly.", "Coordinates of k are in the reciprocal axes of the conventional cell.", "The remaining notes are on the crystal's structure and ground state.", "r²SCAN binds trivalent Yb too weakly, by about 0.6 eV for each Yb atom beyond its usual error, and divalent YbCl₂ by 0.4, in our tests against measurement. It also puts Yb's filled 4f levels too high, which narrows the gap of a compound of divalent Yb or closes it.", "r²SCAN can choose the wrong magnetic order, or give one to a crystal that really has none."], "caution": "The crystal's structure or ground state is in some doubt; see the notes after the results.", "values": {"band_gap_eV": 5.11, "gap_type": "between opposite spins", "valence_top_at": "Γ", "conduction_bottom_at": "zone-boundary point k = (0, 0, 0.5)", "least_direct_gap_eV": 5.21, "least_direct_gap_at": "zone-boundary point k = (0, 0, 0.5)", "band_gap_with_spin_orbit_eV": null}, "structure": {"cell": {"a": 6.953, "b": 9.098, "c": 4.928, "beta": 102.14}, "sites": [["Yb", "2a", 0, 0, 0], ["Y", "2a", 0, 0.613, 0], ["Ge", "4c", 0.2269, 0.3131, 0.4095], ["O", "2b", 0, 0.3474, 0.5], ["O", "4c", 0.1031, 0.8072, 0.2749], ["O", "4c", 0.2287, 0.1534, 0.2133], ["O", "4c", 0.2483, 0.4698, 0.2108]], "relaxed_in": "r²SCAN", "starting_structure": "a calculated one from the Alexandria database"}, "ground_state": {"method": "r²SCAN", "program": "dft", "energy_above_hull_meV_per_atom": 36, "band_gap_eV": 1.04, "band_gap_with_spin_orbit_eV": 0.79, "magnetic_order": "ferromagnetic", "kind_of_order_is_decided_in_this_method": false}, "notes_on_the_results": {"notes": ["The valence top is in the majority spin, and the conduction bottom in the other.", "HSE06 with spin–orbit coupling isn't set up here for magnets. The change that the coupling makes in r²SCAN would leave a gap of 4.86 eV, but what it does to this partly filled shell there needn't hold in HSE06.", "The remaining notes are on the crystal's structure and ground state.", "The magnetic order is undecided, since the lowest states are too close to rank with confidence."]}, "run_times": {"this_property": ["HSE06 single point with band energies (11 atoms, 54 k-points, bands at 6 k-points, spin-polarised): 3.0 min on 16 vCPUs (AMD EPYC)."]}}